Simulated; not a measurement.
{"formula": "YAgS2", "space_group": "R-3m", "property": "refractive index and optical absorption", "method": {"name": "r²SCAN+rVV10 by independent particles, moved to HSE06's gap, without excitons, local fields, phonons or spin–orbit coupling", "program": "dft", "known_error": "In our tests on 54 crystals with direct gaps over 1.2 eV, it missed the refractive index measured below the gap by 3% on average, while Abbe numbers were about a quarter too high, and absorption near the edge was often only half the measured."}, "notes": ["The onsets share the error of HSE06's gap. In our tests on 80 compounds of Cu or Ag, HSE06 missed the measured gap by 0.35 eV on average, and was usually too narrow.", "The remaining notes are on the crystal's structure and ground state.", "r²SCAN+rVV10 puts Cu's and Ag's filled d levels too high, so such a compound's gap is typically 0.6 to 1.1 eV too narrow, and can close."], "caution": "Some of these results are doubtful; see the notes after them.", "values": {"refractive_index_at_long_wavelengths": 2.26, "electronic_permittivity": 5.13, "refractive_index_at_589_nm": 2.39, "refractive_index_at_589_nm_by_polarisation": {"across c": 2.33, "along c": 2.5}, "birefringence_at_long_wavelengths": 0.158, "birefringence_at_589_nm": 0.174, "abbe_number": 14, "onset_of_direct_absorption_at_1_per_μm_eV": 3.79, "onset_above_band_gap_eV": 0.69, "onset_of_direct_absorption_at_10_per_μm_eV": 3.89, "direct_absorption_at_589_nm_per_μm": 0, "efficiency_of_an_ideal_solar_cell_0.5_μm_thick_by_direct_absorption_percent": 0.3}, "structure": {"cell": {"a": 4.032, "c": 22.571}, "sites": [["Ag", "3a", 0, 0, 0], ["Y", "3b", 0, 0, 0.5], ["S", "6c", 0, 0, 0.1035]], "relaxed_in": "r²SCAN+rVV10", "starting_structure": "a calculated one from the Alexandria database"}, "ground_state": {"method": "r²SCAN+rVV10", "program": "dft", "energy_above_hull_meV_per_atom": 79, "magnetic_order": "none"}, "notes_on_the_results": {"notes": ["Every transition is moved up by 0.71 eV, which makes the least direct gap 3.70 eV, as in HSE06. The band gap in HSE06 is 3.10 eV, and without phonons nothing is absorbed between the two.", "The transition across r²SCAN+rVV10's least direct gap, at Γ, is weak: its Kane energy 2|p|²/m is 0.37 eV, as a mean over polarisations (0.55 across c and 0.00 along c). That is summed over the 2 transitions within about 0.03 eV of the lowest. The first transition at that point whose mean Kane energy is 1 eV or more lies 0.92 eV higher.", "Some polarisation reaches 1 per μm at 3.78 eV, and at 3.87 eV all of them do, a spread of 0.09 eV. By axis, it is first reached at 3.78 eV across c and 3.87 eV along c.", "Up to 11 eV, the mean ε₂, smoothed by 0.1 eV, has peaks of 6.8 at 4.6 eV, 6.7 at 5.6 eV and 7.2 at 7.3 eV.", "Sunlight (AM1.5G) offers 1.3 mA/cm² above the band gap of 3.10 eV, of which a film 500 nm thick on a mirror, with no reflection at its front, absorbs 0.1 by direct transitions. With only the radiative loss of a perfect absorber with that gap, a film's efficiency would be 0.3%. With so indirect a gap a real film also absorbs with a phonon's help, as silicon does, and could be far more efficient.", "Spin–orbit coupling, which is left out, narrows the band gap by 0.06 eV, and may move the onsets by as much.", "The remaining notes are on the crystal's structure and ground state.", "The crystal lies 79 meV per atom above another structure of this formula, one built by analogy with a form of YAgTe₂, in space group P-42_1m."]}, "run_times": {"this_property": ["HSE06 single point with band energies (4 atoms, 100 k-points, bands at 4 k-points): 12 s on 16 vCPUs (Intel Xeon).", "r²SCAN+rVV10 single point with independent-particle optics (4 atoms, 196 k-points, 46 bands, k·p interpolation between the k-points): 21 s on 4 vCPUs (Intel Xeon).", "r²SCAN+rVV10 single point with independent-particle optics (4 atoms, 196 k-points, 1 k-point for the optics, 15 empty bands): 14 s on 4 vCPUs (Intel Xeon).", "Together these used 5.5 vCPU-minutes."]}}